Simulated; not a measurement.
{"material": "Cmcm TaB(010) on P6₃/mmc Mo₂GaC(10-10)", "family": "joints between two conductors", "design": {"substrate": "Mo2GaC", "film": "TaB", "fit": 1}, "method": "One abrupt interface between two stoichiometric slabs in vacuum, at 0 K, with the film strained to the substrate. Indices are on the axes of each space group's standard setting. Each crystal was relaxed beforehand in r²SCAN+rVV10 in VASP. The learned potential PET-MAD ranked its faces and endings, and with D3 chose the arrangement, and but for magnetic metals and some other magnets set the film's thinning and inner displacements and each slab's far face, which DFT holds as they are. r²SCAN+rVV10 in our DFT code (PAW, 480 eV, dipole correction) relaxed up to 6 Å on each side of the interface, and the same atoms of each slab alone, for up to three pairs of endings. The values are those of the pair with the highest work of separation less the cost of its two cuts, which is the potential's less what the bare slabs gain in DFT.", "check_against_measurements": {"summary": "The works were compared with published values for 30 pairs. The 6 pairs of solid elements, whose values rest on estimated surface energies, were 0.27 J/m² off (root mean square), but the 24 of a metal on a carbide, nitride or boride, mostly measured as liquid drops and then raised by 28% (the median by which the solid metals' calculated surface energies exceed their liquids' measured surface tensions), were 1.3 J/m² too high on average, and their differences hardly beat predicting none (1.15 against 1.26 J/m²). The work functions of 41 faces, nearly all of elements, were 0.31 eV off, and 0.11 eV too low on average. Works between other compounds, and the distance, are unchecked. About a fifth of the library was added after this comparison: most of its magnets, ordered alloys and semimetals, every crystal of over 24 atoms, and those with Pr, Nd or a noble gas.", "properties": {"work of separation": {"bar": "missed, with an error in a change of 1.18 J/m², against a bar of 0.45 and 1.44 for predicting no change", "least_change_taken_as_resolved": "1.45 J/m²"}, "contact potential": {"bar": "missed, with an error in a change of 0.41 eV, against a bar of 0.30 and 0.82 for predicting no change", "least_change_taken_as_resolved": "0.45 eV"}}}, "warnings": ["Nothing tests how far the two crystals would react in time, or whether this interface could be grown. Other faces, endings or oxygen contents can give very different values."], "caution": "Some of these results are doubtful; see the notes after them.", "substrate": {"formula": "Mo2GaC", "space_group": "P6_3/mmc", "lattice_lengths_A": [3.046, 3.046, 13.104], "face": "(10-10)", "cells_in_the_ending": 1, "outer_planes_before_relaxing": "Ga, Mo₂ at 0.9 Å, C₂ at 1.8 Å, Mo₂Ga at 2.6 Å", "on_the_relaxed_bare_face": "each element's outermost atom lies at a depth of 0.0 Å for Ga, 1.0 Å for Mo and 1.5 Å for C", "bare_work_function_eV": 4.28}, "film": {"formula": "TaB", "space_group": "Cmcm", "lattice_lengths_A": [3.273, 8.664, 3.15], "face": "(010)", "cells_in_the_ending": 1, "outer_planes_before_relaxing": "Ta, B at 0.7 Å, B at 1.8 Å, Ta at 2.5 Å", "on_the_relaxed_bare_face": "each element's outermost atom lies at a depth of 0.0 Å for Ta and 0.8 Å for B", "note": "The lattice lengths are the unstrained crystal's, and the bare levels the strained film's.", "bare_work_function_eV": 4.56}, "fit": "4 cells of TaB(010) on 1 of Mo₂GaC(10-10), with [001] along [1-210], in 39.9 Å² and 88 atoms; the film is strained by +0.1% and −3.3% in the plane and +1.1% along its normal", "values": {"work_of_separation_J_per_m2": 4.3, "shortest_distance_across_A": 2.2, "contact_potential_eV": 0.28}, "standard_errors": {}, "definitions": {"work_of_separation_J_per_m2": "The energy to part the interface into two relaxed slabs, with the film still strained.", "shortest_distance_across_A": "The shortest distance between an atom of the substrate and one of the film.", "contact_potential_eV": "The film's work function less the substrate's, on the bare faces that join."}, "search": ["the learned potential PET-MAD, with D3's dispersion, relaxed 32 placings of 2 pairs of endings, and has a work of separation of 4.45 J/m² for this one", "Mo₂GaC ends, before relaxing and in one cell of its face, in Ga, Mo₂ at 0.9 Å, C₂ at 1.8 Å, Mo₂Ga at 2.6 Å", "TaB ends, before relaxing and in one cell of its face, in Ta, B at 0.7 Å, B at 1.8 Å, Ta at 2.5 Å"], "other_endings": ["in the same DFT with TaB ending in B, Ta at 0.7 Å, Ta at 2.5 Å, which ranks 1.65 J/m² behind: contact potential +0.58 eV and work of separation 2.77 J/m², with a bare work function of 4.86 eV for TaB and B–Mo nearest across (its joined cell's furthest atom, of Ta, moved 0.87 Å)"], "bonding": "shortest distance across 2.20 Å (Ta–C, the film's atom first); contacts within 1.17 times their covalent radii and 0.7 Å of both atoms' shortest: Ta–C 5.0 per nm² at 2.20–2.21 Å, B–Mo 5.0 per nm² at 2.43 Å, Ta–Ga 5.0 per nm² at 2.72–3.22 Å, Ta–Mo 30.1 per nm² at 2.77–3.78 Å", "structure": {"cell_A": [[3.046, 0.0, 0.0], [0.0, 13.104, 0.0], [0.0, 0.0, 40.32]], "symbols": "Ga Mo Mo C C Mo Mo Ga Mo Mo Ga C C Mo Mo Ga Mo Mo Ga C C Mo Mo Ga Mo Mo Ga C C Mo Mo Ga Mo Mo Ga C C Mo Mo Ga Ta B B Ta Ta B B Ta Ta B B Ta Ta B B Ta Ta B B Ta Ta B B Ta Ta B B Ta Ta B B Ta Ta B B Ta Ta B B Ta Ta B B Ta Ta B B Ta", "substrate_atoms": 40, "positions_from_the_learned_potential_A": [[0.0, 9.83, 7.3], [1.52, 7.93, 8.42], [1.52, 11.73, 8.42], [3.05, 13.09, 8.84], [0.0, 6.57, 8.84], [1.52, 5.49, 9.82], [1.52, 1.06, 9.82], [1.52, 9.83, 10.17], [3.05, 7.68, 10.83], [0.0, 11.98, 10.82], [0.0, 3.28, 10.37], [1.52, 0.13, 11.6], [1.52, 6.42, 11.6], [3.04, 5.31, 12.55], [3.04, 1.24, 12.55], [0.0, 9.83, 12.57], [1.52, 7.73, 13.38], [1.52, 11.93, 13.38], [1.52, 3.28, 13.38], [3.05, 0.0, 14.26], [3.05, 6.55, 14.26], [1.52, 5.38, 15.14], [1.52, 1.17, 15.14], [1.52, 9.83, 15.14], [0.0, 7.81, 16.0], [0.0, 11.85, 16.0], [3.05, 3.28, 15.33], [1.52, 12.83, 17.03], [1.52, 6.81, 17.02], [3.04, 5.49, 17.69], [0.0, 1.05, 17.69], [3.04, 9.83, 18.38], [1.53, 7.69, 18.96], [1.52, 11.96, 18.98], [1.52, 3.27, 17.24], [3.05, 0.13, 19.61], [3.05, 6.42, 19.6], [1.52, 5.03, 20.14], [1.52, 1.52, 20.14], [0.0, 3.28, 19.16], [1.52, 9.83, 33.02], [3.04, 8.19, 32.22], [1.52, 8.19, 31.27], [0.0, 6.55, 30.48], [1.52, 8.19, 28.66], [0.0, 6.55, 27.91], [1.52, 9.83, 26.89], [0.0, 8.2, 26.14], [1.52, 9.83, 24.3], [3.05, 8.25, 23.54], [1.52, 8.25, 22.58], [3.04, 6.68, 21.77], [1.52, 6.55, 33.02], [3.04, 4.91, 32.22], [1.52, 4.91, 31.27], [0.0, 3.28, 30.48], [1.52, 4.92, 28.66], [0.0, 3.28, 27.91], [1.52, 6.55, 26.89], [0.0, 4.92, 26.13], [1.52, 6.6, 24.31], [3.04, 4.97, 23.56], [1.52, 4.97, 22.55], [3.04, 3.27, 21.85], [1.52, 3.28, 33.02], [3.04, 1.64, 32.22], [1.52, 1.64, 31.27], [0.0, 0.0, 30.48], [1.52, 1.64, 28.66], [0.0, 0.0, 27.91], [1.52, 3.28, 26.89], [0.0, 1.63, 26.13], [1.52, 3.28, 24.31], [3.04, 1.59, 23.57], [1.52, 1.58, 22.56], [3.05, 12.98, 21.78], [1.52, 0.0, 33.02], [3.04, 11.46, 32.22], [1.52, 11.47, 31.27], [0.0, 9.83, 30.48], [1.52, 11.47, 28.66], [0.0, 9.83, 27.91], [1.52, 0.0, 26.89], [0.0, 11.46, 26.14], [1.52, 13.05, 24.31], [3.04, 11.4, 23.53], [1.52, 11.4, 22.58], [3.05, 9.83, 21.58]], "relaxed_positions_A": [[0.0, 9.83, 7.3], [1.52, 7.93, 8.42], [1.52, 11.73, 8.42], [3.05, 13.09, 8.84], [0.0, 6.57, 8.84], [1.52, 5.49, 9.82], [1.52, 1.06, 9.82], [1.52, 9.83, 10.17], [3.05, 7.68, 10.83], [0.0, 11.98, 10.82], [0.0, 3.28, 10.37], [1.52, 0.13, 11.6], [1.52, 6.42, 11.6], [3.04, 5.31, 12.55], [3.04, 1.24, 12.55], [0.0, 9.83, 12.57], [1.52, 7.73, 13.38], [1.52, 11.93, 13.38], [1.52, 3.28, 13.38], [3.05, 0.0, 14.26], [3.05, 6.55, 14.26], [1.52, 5.38, 15.14], [1.52, 1.17, 15.14], [1.52, 9.83, 15.14], [-0.0, 7.81, 16.01], [0.0, 11.85, 16.01], [3.05, 3.28, 15.34], [1.52, 12.83, 17.04], [1.52, 6.82, 17.03], [3.05, 5.51, 17.72], [-0.0, 1.03, 17.72], [3.04, 9.83, 18.44], [1.52, 7.65, 18.97], [1.52, 12.0, 18.98], [1.52, 3.27, 17.27], [3.05, 0.14, 19.63], [3.05, 6.41, 19.62], [1.52, 5.01, 20.18], [1.52, 1.54, 20.18], [-0.0, 3.28, 19.17], [1.52, 9.83, 33.09], [3.04, 8.19, 32.3], [1.52, 8.19, 31.34], [-0.0, 6.55, 30.56], [1.52, 8.19, 28.74], [-0.0, 6.55, 27.99], [1.52, 9.83, 26.97], [-0.0, 8.2, 26.22], [1.52, 9.83, 24.36], [3.05, 8.26, 23.57], [1.52, 8.25, 22.62], [3.05, 6.64, 21.82], [1.52, 6.55, 33.09], [3.04, 4.91, 32.3], [1.52, 4.91, 31.34], [-0.0, 3.28, 30.56], [1.52, 4.92, 28.74], [-0.0, 3.28, 27.99], [1.52, 6.55, 26.97], [-0.0, 4.92, 26.21], [1.52, 6.6, 24.37], [3.05, 4.96, 23.62], [1.52, 4.97, 22.6], [3.05, 3.28, 21.88], [1.52, 3.28, 33.09], [3.04, 1.64, 32.3], [1.52, 1.64, 31.34], [-0.0, 0.0, 30.56], [1.52, 1.64, 28.74], [-0.0, 0.0, 27.99], [1.52, 3.28, 26.97], [-0.0, 1.64, 26.21], [1.52, 3.28, 24.37], [3.05, 1.6, 23.63], [1.52, 1.59, 22.61], [3.05, 13.02, 21.82], [1.52, 0.0, 33.09], [3.04, 11.46, 32.3], [1.52, 11.47, 31.34], [-0.0, 9.83, 30.56], [1.52, 11.47, 28.74], [-0.0, 9.83, 27.99], [1.52, 0.0, 26.97], [-0.0, 11.46, 26.22], [1.52, 13.06, 24.37], [3.05, 11.4, 23.57], [1.52, 11.4, 22.62], [3.05, 9.83, 21.66]], "largest_force_eV_per_A": 0.041}, "notes_on_the_results": {"warnings": ["The joined cell has rearranged, moving an atom of Ga in Mo₂GaC by 2.1 Å, and another search could end elsewhere."]}, "run_times": ["structure search with the learned potential PET-MAD and D3 (88 atoms): 194 s on 16 vCPUs (AMD EPYC).", "r²SCAN+rVV10 relaxation of a slab in our DFT code, 5 runs (40 to 88 atoms): 48 to 268 s each on 16 vCPUs (AMD EPYC).", "r²SCAN+rVV10 single point of a slab in our DFT code, 5 runs (40 to 88 atoms): 25 to 235 s each on 16 vCPUs (AMD EPYC, Intel Xeon)."]}